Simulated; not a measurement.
{"film": "amorphous In–Ga–Zn oxide (In:Ga:Zn = 5:1:6)", "defect": "one F in place of an O", "series": "F atoms in place of O in amorphous In–Ga–Zn oxide (In:Ga:Zn = 5:1:6), from site to site", "method": "Plane-wave PAW DFT in our DFT code, at the one k-point (¼, ¼, ¼) and at the film's own fixed lattice. r²SCAN found the structures, with the middle of a smooth cutoff at 330 eV in the searches and then at 540 eV. HSE06, DD-PBE0 and HISS are single points at those structures, at 510 eV. DD-PBE0 has 1/ε∞ = 0.256 of exact exchange, by the film's calculated ε∞, and HISS is a double range-separated hybrid. An even number of electrons was relaxed without spin, and then tested for a lower magnetic state in r²SCAN, but not in the hybrids. \"HSE06, relaxed\" is no single point, but has each structure converged again in HSE06. At each charge DFT relaxed starting structures about the site. Where a first round of those gave a form of the wanted sort, with an even number of electrons, a learned potential proposed more. The lowest form of that sort was taken, which needn't be the lowest in the cell. Where hops were searched, it then settled, step by step, into any lower minimum that it reaches with its charge kept, either over less than 0.2 eV or, if that minimum is no hop away, by a way no higher than its lowest hop. The film wasn't annealed about it. At +1 it's the ion F⁻ at the chosen O's site, or within 2.5 Å of it. At −1, r²SCAN searched for a form that traps two further electrons on metals, of which one lies within 4.2 Å of that site or of the ion. Where there is none, or the level (+1/−1) lies over the conduction edge, it's a shallow donor as far as this search shows, and any such trap is at most metastable. Its starts had the ion at or beside its site, so that form and level are for an ion that has had no time to diffuse away. Parting into a neutral vacancy and a distant ion is often lower, and is estimated apart, where both were calculated. That adds the vacancy's formation energy to that of the added ion that is its cell's lowest in r²SCAN, with no interaction or barrier. Charge 0 wasn't searched, since all three traps of one electron that we tested gave it to the band in a larger cell. A formation energy has the Fermi level at the same method's conduction edge, counts F from ½F₂ and O from ½O₂ at rest, and has Kumagai and Oba's correction for a charge's images. A level (q/q′) is the Fermi level at which those charges' lowest forms tie. Unless they say otherwise, levels are counted from the same method's conduction edge in the perfect cell, with its atoms at rest, so a positive one is in the band. The valence edge is that cell's highest filled level, and a level under it means that the holes would rather be in the band. Two charges' forms may lie at different places, and what is calculated from both then includes the energy of that move. The edges are from a 2×2×2 mesh through Γ. Electrons that spread over more than a quarter of the atoms are the band's, and give no value. Atoms' charges and spins, lengths and harmonic wavenumbers are r²SCAN's, the last with all but the defect's own atoms held. A free energy adds the ideal gases, those atoms' modes and an O₂'s spin states, less the chosen O's three modes for each O of the film that those atoms include or replace, and no other change in the film's vibrations or edges. To see whether the glass itself had relaxed, each of r²SCAN's forms was undone and relaxed, which can miss a gain. A form one hop away wasn't, and may include one. It's the end of a hop that was recorded, and others may end lower. In, Ga and Zn count as bonded to O, F or N within 2.65, 2.35 and 2.5 Å, and to Cl within 0.35 more. Two anions are bonded within 2.1 Å, or 2.3 with Cl. A metal's count of O leaves out an added O₂. Its bond to O is broken or made if it passes that length by 0.15 Å on both sides. Coordinates are in Å from the middle of the defect's anions, or from the O that has most of a lone hole, as are a form's distances to the chosen site and to other forms. The film's change leaves out any atom that is added or taken out, with its bonds.", "film's_making": "The film is modelled by 7 cubic, periodic and stoichiometric cells of 162 atoms, with no surface and no hydrogen of their own. A learned potential cooled each from a melt, at 10 K/ps from 1,900 to 700 K, at no pressure. 1 more of this film's cells was dropped for beginning to crystallise. r²SCAN relaxed the cells to zero pressure, though a cube keeps a shear stress of about 1 GPa, and aged them: it put a vacancy (neutral, and +2) or a proton at each O, or a hydride beside each metal atom, relaxed, undid that and relaxed again, and kept any form that was over 0.04 eV lower with no O–O or metal–metal bond. A wider search can still find lower ones. A sputtered or ALD film isn't made so, and its structure may differ.", "known_errors": "At 30 sites of ten such defects in three compositions, r²SCAN's search was repeated with up to twice the starts and other random shakes. Of their 55 forms, 51 kept their energy within 0.05 eV. The other four differed by 0.3 to 0.5 eV (20 to 35% of r²SCAN's mean gap), two each way, so a search can miss a lower form. The two that fell were among the five traps beside F or Cl, so the level (+1/−1) may well be too high, there by 0.15 eV. In cells four times as large, relaxed again in r²SCAN at the lower cutoff and with no new search, 55 formation energies moved by 0.13 eV, and 39 levels by 0.12 (root mean squares; both about 9% of that gap). Those of charged added O, of two holes and of two trapped electrons moved by up to 0.5. At the same structures, 16 r²SCAN levels differed in VASP by 0.04 eV, and 47 formation energies by 0.08 (root mean squares; 3 and 6% of that gap). From each method's conduction edge, 27 two-electron levels of added O, and of N, F or Cl in an O's place, lay on average 0.60 eV higher in r²SCAN than in the RPA with G₀W₀'s edge, and 0.42 higher in HSE06 (20 and 14% of G₀W₀'s gap). DD-PBE0's and HISS's differed from the RPA's by 2 and 4% of it (root mean squares).", "lab_check": "No energy or level of this defect in an amorphous film was compared with a measurement, so those and their trends with composition are unchecked. In crystals, the enthalpies of making ZnF₂ and GaF₃ from their metals' oxides and F₂, with O₂ given off, were compared with measured ones, at 298 K and with r²SCAN's harmonic modes. HSE06's were 2.5% off (0.05 eV for each F; a root mean square), within our bar of 0.2 eV, r²SCAN's and DD-PBE0's 3%, and HISS's 6%. In crystalline In₂O₃ and ZnO, r²SCAN's search found no form that traps further electrons. That agrees with measured films of In₂O₃ and (Mg,Zn)O, in which F is a shallow donor, though most of their F gives no carrier. HSE06's gap of amorphous InGaZnO₄ is 21% under measured ones, and DD-PBE0's and HISS's are 8 to 9% over.", "cell": {"atoms": "In30 Ga6 Zn36 O90", "side_Å": 12.66, "film's_density_g/cm³": 6.14}, "site": "cell 1, site 149 (In2Zn2), an O that was chosen at random, apart from its cell's others", "that_O_in_the_perfect_film": {"its_metals_(and_how_many_O_each_has)": "Zn at 2.02 Å (5 O), Zn at 2.03 Å (5 O), In at 2.17 Å (5 O), In at 2.19 Å (5 O)", "Bader_charge_e": -1.28, "electron's_potential_energy_over_the_mean_at_O_eV": 0.15, "atoms_within_3.5_Å_of_it_xyz": "O 0.00 0.00 0.00; Zn 0.70 -1.90 0.02; Zn -0.42 -0.05 1.99; In -1.85 -0.62 -0.94; In 1.77 1.02 -0.79; O -2.41 -0.47 1.05; O 2.44 -0.98 -0.78; O -1.18 -2.60 -0.17; O 0.85 0.95 -2.64; Zn -2.05 2.04 0.60; O -2.28 1.47 -1.32; O -0.96 1.84 2.28; O 2.08 2.08 1.06; O 1.33 0.07 3.15; Zn -0.87 1.86 -2.79; O 1.54 -2.69 1.60"}, "cell's_gap_eV": {"r²SCAN": 1.02, "HSE06": 2.11, "DD-PBE0": 2.85, "HISS": 3.02, "HSE06, relaxed": 2.17}, "calculated_static_permittivity_in_the_correction": 13.6, "charges": [{"charge": "+1", "starting_structures": "23", "it_is": "a fluoride ion", "its_anions": [{"atom": "F", "its_metals_(and_how_many_O_each_has)": "Zn at 2.22 Å (4 O), Zn at 2.25 Å (4 O), In at 2.33 Å (4 O), In at 2.35 Å (4 O)", "Bader_charge_e": -0.81}], "from_the_chosen_site_Å": 0.15, "film's_change": {"furthest_move": "Zn by 0.20 Å"}, "atoms_within_3.5_Å_xyz": "F 0.00 0.00 0.00; Zn -0.46 -0.16 2.16; Zn 0.74 -2.12 0.02; In 1.95 0.93 -0.86; In -2.00 -0.78 -0.96; O -2.30 -0.56 1.07; O 2.31 -1.12 -0.72; Zn -2.01 1.93 0.60; O -1.13 -2.64 -0.21; O -2.22 1.29 -1.33; O 0.91 0.80 -2.62; O -0.91 1.72 2.27; O 2.13 1.93 1.01; Zn -0.81 1.71 -2.81; O 1.35 -0.08 3.13", "its_own_atoms'_wavenumbers_cm⁻¹": [342, 214, 195], "formation_energy_eV": {"r²SCAN": -1.52, "HSE06": -1.32, "DD-PBE0": -1.0, "HISS": -0.97, "HSE06, relaxed": -1.29}, "of_which_the_images'_correction_in_r²SCAN_eV": 0.12, "to_add_for_a_free_energy_eV": {"against": "1 bar of F₂ and 0.2 bar of O₂", "100 °C": -0.08, "250 °C": -0.11, "400 °C": -0.14}}, {"charge": "−1", "starting_structures": "47, of which 34 shared their charge with a band, or had no bond to hold it", "it_is": "a fluoride ion, with two electrons trapped near it", "its_anions": [{"atom": "F", "its_metals_(and_how_many_O_each_has)": "Zn at 2.03 Å (4 O), Zn at 2.17 Å (4 O), In at 2.25 Å (4 O)", "Bader_charge_e": -0.82}], "trapped_electrons": {"of_the_highest_filled_level": "In with 3 O has 25% (and gains 0.75 e), Zn with 3 O has 13% (and gains 0.24 e)", "closest_of_those_metals": "In–Zn at 2.69 Å, against 3.25 in the perfect film"}, "from_the_chosen_site_Å": 0.41, "film's_change": {"furthest_move": "O by 1.20 Å", "move_over_0.5_Å": "2 O and 1 Zn", "bonds_broken": "3 In–O and 1 Zn–O", "bonds_made": "2 In–O and 3 Zn–O"}, "atoms_within_3.5_Å_xyz": "F 0.00 0.00 0.00; Zn -0.68 -0.13 1.91; Zn 0.46 -2.10 -0.29; In 1.71 0.92 -1.15; O 2.08 -1.15 -1.06; O -2.54 -0.25 0.64; In -2.14 -0.73 -1.40; O 1.94 1.95 0.71; O -1.14 1.74 2.09; O -1.41 -2.66 -0.46; O 1.18 -0.11 2.84; Zn -2.44 1.82 0.49; O 0.78 0.61 -2.97; O 1.31 -2.85 1.29; O -1.08 -1.88 2.67; Zn -1.13 1.11 -3.09; Zn 2.75 0.70 2.04", "its_own_atoms'_wavenumbers_cm⁻¹": [382, 235, 196], "trapped_electrons'_Kohn–Sham_level_from_the_conduction_edge_eV": {"r²SCAN": -0.01, "HSE06": -0.51, "DD-PBE0": -1.18, "HISS": -0.92, "HSE06, relaxed": -0.7}, "formation_energy_eV": {"r²SCAN": 0.19, "HSE06": -0.01, "DD-PBE0": -0.32, "HISS": -0.28, "HSE06, relaxed": -0.05}, "of_which_the_images'_correction_in_r²SCAN_eV": 0.05, "to_add_for_a_free_energy_eV": {"against": "1 bar of F₂ and 0.2 bar of O₂", "100 °C": -0.07}}], "between_the_charges'_forms_in_r²SCAN_Å": {"+1 and −1": 0.4}, "levels_from_the_conduction_edge_eV": {"(+1/−1)": {"r²SCAN": 0.85, "HSE06": 0.66, "DD-PBE0": 0.34, "HISS": 0.35, "HSE06, relaxed": 0.62}}, "stablest_of_these_charges_at_the_conduction_edge,_before_any_hop": {"r²SCAN": "+1", "HSE06": "+1", "DD-PBE0": "+1", "HISS": "+1", "HSE06, relaxed": "+1"}, "those_methods_agree_on_it": true, "formation_energy_of_this_site's_bare_vacancy,_before_any_settling_elsewhere,_by_charge_eV": {"+2": {"r²SCAN": 2.5, "HSE06": 2.75, "DD-PBE0": 3.43, "HISS": 3.9, "HSE06, relaxed": 2.85}, "0": {"r²SCAN": 3.32, "HSE06": 3.28, "DD-PBE0": 3.39, "HISS": 4.06, "HSE06, relaxed": 3.23}}, "energy_of_filling_it_from_½F₂,_with_electrons_at_the_conduction_edge_eV": {"from charge 0 to +1": {"r²SCAN": -4.85, "HSE06": -4.6, "DD-PBE0": -4.39, "HISS": -5.03, "HSE06, relaxed": -4.52}, "from charge +2 to +1": {"r²SCAN": -4.02, "HSE06": -4.07, "DD-PBE0": -4.43, "HISS": -4.87, "HSE06, relaxed": -4.14}}, "if_it_parts_into_that_vacancy_and_a_distant_ion": {"added_ions_compared_in_this_cell": 2, "formation_energy_of_the_lowest_at_−1_eV": {"r²SCAN": -2.82, "HSE06": -2.79, "DD-PBE0": -3.14, "HISS": -3.51, "HSE06, relaxed": -2.81}, "its_sum_with_the_neutral_vacancy's_eV": {"r²SCAN": 0.51, "HSE06": 0.49, "DD-PBE0": 0.25, "HISS": 0.55, "HSE06, relaxed": 0.42}, "that_sum_over_the_searched_form_at_−1_eV": {"r²SCAN": 0.32, "HSE06": 0.5, "DD-PBE0": 0.57, "HISS": 0.83, "HSE06, relaxed": 0.47}, "level_(+1/−1)_with_that_sum,_from_the_conduction_edge_eV": {"r²SCAN": 1.01, "HSE06": 0.91, "DD-PBE0": 0.63, "HISS": 0.76, "HSE06, relaxed": 0.85}, "note": "The bare vacancy is shallow in r²SCAN, so the band may take its electrons."}, "repeats": [{"method": "r²SCAN in VASP 6.6.1, with its usual PAW potentials (In_d, Ga_d, Zn, O and F), at 600 eV and at the same k-point and structures. Where a filled level lies within 0.5 eV of the conduction edge, the lower of a singlet and a triplet is taken. A charged cell's PBEsol start warns of BRMIX, as it begins from neutral atoms. The gases, the alignment, the gap and the edge are VASP's own, the last two from a run at Γ alone.", "cell's_gap_eV": 0.99, "formation_energy_by_charge_eV": {"+1": -1.46, "−1": 0.23}, "level_(+1/−1)_from_the_conduction_edge_eV": 0.84}], "notes": ["At charge −1, in r²SCAN, the highest filled level lies over the conduction edge or within 0.3 eV of it, so in a larger cell the band may take its electrons.", "In r²SCAN, HSE06, DD-PBE0, HISS and relaxed HSE06 it's a shallow donor here, unless the ion can leave its site behind, and this form at −1 is at most metastable."], "note_on_the_runs": "A run of rough relaxations has up to four, with the time of all and the steps of the longest.", "run_times": ["rough r²SCAN relaxations of a search, in our DFT code, 29 runs (162 atoms): 70 to 1,591 s each on 4 vCPUs (AMD EPYC, Intel Xeon).", "relaxations with a learned potential, and not DFT (162 atoms): 6 s on one shared H100.", "r²SCAN relaxation and single point, in our DFT code, 2 runs (162 atoms): 225 to 357 s each on 8 vCPUs (Intel Xeon).", "single points in HSE06, DD-PBE0, HISS, with the search for lower states, in our DFT code, 2 runs (162 atoms): 38 to 49 s each on one H100.", "HSE06 relaxation and single point, in our DFT code, 2 runs (162 atoms): 24 to 28 s each on one H100.", "r²SCAN force constants by finite differences, in our DFT code, 3 runs (162 atoms): 178 to 245 s each on 8 vCPUs (AMD EPYC).", "the molecule F₂ in each method, with its modes, in our DFT code (2 atoms): 209 s on 8 vCPUs (AMD EPYC 9755).", "the molecule O₂ in each method, in our DFT code (2 atoms): 66 s on one H200.", "rough r²SCAN relaxations of a search, in our DFT code (162 atoms): 39 s on 8 vCPUs (AMD EPYC).", "r²SCAN relaxation and single point, in our DFT code (162 atoms): 11 s on one H100.", "single points in HSE06, DD-PBE0, HISS, with the search for lower states, in our DFT code (162 atoms): 40 s on one H200.", "HSE06 relaxation and single point, in our DFT code (162 atoms): 21 s on one H200.", "single points in r²SCAN, HSE06, DD-PBE0, HISS, with the search for lower states, in our DFT code (162 atoms): 117 s on one H200.", "single points in HSE06, with the search for lower states, in our DFT code (162 atoms): 35 s on one H200."]}